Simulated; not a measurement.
{"formula": "Ni9SnSb2", "space_group": "P4/mmm", "property": "Bader charges", "method": {"name": "r²SCAN, with Bader's analysis of the density", "program": "our DFT code", "known_error": "In our tests on over 100 crystals, our DFT code's and VASP's mean charges of an element differed by 0.01 e in the median, and by about 0.3 e at most, in perchlorates, where our DFT code's match a calculation with all the electrons."}, "notes": ["Sites are numbered by element in the order of the structure's list, and are given only where an element's atoms differ by 0.05 e or more.", "A Bader charge is not an oxidation state: in a salt it's usually smaller, and in an alloy it also counts how the atoms share the space.", "Our own script averages the atoms' charges, and gives any maximum of the density on a bond between two like atoms of a non-metal or metalloid to those atoms.", "Electrons between the atoms, as in an electride, count as an atom's unless the density has a maximum there.", "The values leave out spin–orbit coupling."], "values": {"mean_charges_e": {"Ni": -0.13, "Sn": 0.56, "Sb": 0.32}, "charges_of_unlike_sites_e": {"Ni1": -0.18, "Ni2": -0.1, "Ni3": -0.11, "Ni4": -0.15}, "mean_basin_volumes_Å3": {"Ni": 11.5, "Sn": 14.9, "Sb": 16.1}}, "structure": {"cell": {"a": 3.691, "c": 11.057}, "sites": [["Ni", "1a", 0, 0, 0], ["Ni", "2e", 0, 0.5, 0.5], ["Ni", "2g", 0, 0, 0.335], ["Ni", "4i", 0, 0.5, 0.168], ["Sn", "1c", 0.5, 0.5, 0], ["Sb", "2h", 0.5, 0.5, 0.3327]], "relaxed_in": "r²SCAN", "starting_structure": "a calculated one from the Alexandria database"}, "ground_state": {"method": "r²SCAN", "program": "our DFT code", "energy_above_hull_meV_per_atom": 22, "magnetic_order": "none"}, "run_times": {"this_property": ["Our DFT code, r²SCAN single point with Bader charges (12 atoms, 588 k-points): 63 s on 4 vCPUs (AMD EPYC)."]}}